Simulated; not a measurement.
{"formula": "Mn3Cr3Sb2O16", "space_group": "Cm", "property": "Bader charges", "method": {"name": "r²SCAN+U (U = 1.7 eV on Mn and 1 eV on Cr), with Bader's analysis of the density", "program": "our DFT code", "known_error": "In our tests on over 100 crystals, our DFT code's and VASP's mean charges of an element differed by 0.01 e in the median, and by about 0.3 e at most, in perchlorates, where our DFT code's match a calculation with all the electrons."}, "notes": ["Sites are numbered by element in the order of the structure's list, and are given only where an element's atoms differ by 0.05 e or more.", "A Bader charge is not an oxidation state: in a salt it's usually smaller, and in an alloy it also counts how the atoms share the space.", "Our own script averages the atoms' charges, and gives any maximum of the density on a bond between two like atoms of a non-metal or metalloid to those atoms.", "The values leave out spin–orbit coupling.", "The remaining notes are on the crystal's structure and ground state.", "In our tests on oxides, the gap in r²SCAN with a U missed measured ones by 0.5 eV on average, and was about as often too wide as too narrow.", "r²SCAN+U can choose the wrong magnetic order, or give one to a crystal that really has none."], "caution": "The crystal's structure or ground state is in some doubt; see the notes after the results.", "structure": {"cell": {"a": 10.054, "b": 5.785, "c": 9.126, "beta": 91.18}, "sites": [["Mn", "2a", 0, 0, 0], ["Mn", "4b", 0.0867, 0.2519, 0.496], ["Cr", "2a", 0.3395, 0, 0.4953], ["Cr", "4b", 0.2534, 0.2552, 0.9932], ["Sb", "2a", 0.5021, 0, 0.2172], ["Sb", "2a", 0.8371, 0, 0.7165], ["O", "2a", 0.0059, 0, 0.6073], ["O", "2a", 0.1645, 0, 0.3985], ["O", "2a", 0.1682, 0, 0.9082], ["O", "2a", 0.3343, 0, 0.1104], ["O", "2a", 0.511, 0, 0.6003], ["O", "2a", 0.6523, 0, 0.3752], ["O", "2a", 0.6905, 0, 0.8662], ["O", "2a", 0.8406, 0, 0.1019], ["O", "4b", 0.0863, 0.2492, 0.1081], ["O", "4b", 0.2521, 0.2469, 0.6092], ["O", "4b", 0.4133, 0.2819, 0.8732], ["O", "4b", 0.4348, 0.2243, 0.3712]], "relaxed_in": "r²SCAN+U (U = 1.7 eV on Mn and 1 eV on Cr)", "starting_structure": "a calculated one from the Materials Project"}, "values": {"mean_charges_e": {"Mn": 2.0, "Cr": 1.95, "Sb": 3.05, "O": -1.12}, "charges_of_unlike_sites_e": {"Cr1": 1.89, "Cr2": 1.98, "O1": -1.17, "O2": -1.04, "O3": -1.0, "O4": -1.22, "O5": -1.06, "O6": -1.06, "O7": -1.14, "O8": -1.06, "O9": -1.19, "O10": -1.21, "O11": -1.1, "O12": -1.11}, "mean_basin_volumes_Å3": {"Mn": 6.8, "Cr": 7.4, "Sb": 9.2, "O": 12.8}}, "ground_state": {"method": "r²SCAN+U", "program": "our DFT code", "energy_above_hull_meV_per_atom": 88, "magnetic_order": "ferromagnetic", "kind_of_order_is_decided_in_this_method": false}, "notes_on_the_results": {"notes": ["The remaining notes are on the crystal's structure and ground state.", "The magnetic order is undecided, since the lowest states are too close to rank with confidence."]}, "run_times": {"this_property": ["Our DFT code, r²SCAN+U single point with Bader charges (24 atoms, 384 k-points, spin-polarised): 3.7 min on 16 vCPUs (AMD EPYC)."]}}